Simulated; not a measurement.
{"formula": "Ag2WO4", "space_group": "Fd-3m", "property": "relaxed structure and ground state", "method": {"name": "BEEF-vdW", "program": "VASP 6.6.1", "in_general": "The crystal is relaxed with density functional theory in VASP, a plane-wave PAW code, using BEEF-vdW, a nonlocal van der Waals functional that was trained on molecules, solids and surfaces, with spin. DFT starts from a learned potential's guess (PET-MAD or PET-OMat) where that lies near the starting structure, and from the starting structure too where the guess goes far. A few collinear magnetic orders are tried wherever a moment survives, and the relaxation keeps the starting symmetry unless such an order lowers it. All this is at 0 K, for perfectly ordered crystals, without zero-point energy, spin–orbit coupling or a Hubbard U. VASP gives the energies, forces and stresses, and our own optimiser moves the atoms and the cell, with the stress corrected for the finite cutoff."}, "values": {"volume_Å3_per_atom": 15.72, "density_g_per_cm3": 6.99, "formation_energy_eV_per_atom": -1.305, "band_gap_eV": 1.88, "least_direct_gap_eV": 1.88, "magnetic_order": "none"}, "structure": {"origin_choice": 2, "cell": {"a": 9.585}, "sites": [["Ag", "16c", 0, 0, 0], ["W", "8b", 0.375, 0.375, 0.375], ["O", "32e", 0.2666, 0.2666, 0.2666]], "relaxed_in": "BEEF-vdW", "starting_structure": "a calculated one from the Open Quantum Materials Database", "before_relaxation": {"space_group": "Fd-3m", "origin_choice": 2, "cell": {"a": 9.34}, "sites": [["Ag", "16c", 0, 0, 0], ["W", "8b", 0.375, 0.375, 0.375], ["O", "32e", 0.2635, 0.2635, 0.2635]]}}, "notes_on_the_results": {"notes": ["Relaxed Ag₂WO₄: space group Fd-3m, 14 atoms in the primitive cell, 15.72 Å³ per atom, 6.99 g/cm³", "Neighbours: Ag has 6 O at 2.56 Å [AgO₆ octahedron, angles 83 to 97°]. W has 4 O at 1.80 Å [WO₄ tetrahedron]. O has 1 W at 1.80 Å and 3 Ag at 2.56 Å. The shortest Ag–Ag distance is 3.39 Å and Ag–W 3.97 Å.", "Formation energy: −1.305 eV per atom, from fcc Ag (space group Fm-3m), bcc W (space group Im-3m) and O₂ molecules.", "Magnetism: no moments survive from a start with parallel spins.", "Band gap (BEEF-vdW): 1.88 eV, direct, at Γ."]}, "run_times": {"this_calculation": ["The learned potential PET-MAD, first guess at the structure, which DFT may not use (14 atoms): 17 s on 4 vCPUs (AMD EPYC).", "VASP, BEEF-vdW single point (14 atoms, 3×3×3 k-mesh, spin-polarised, light settings): 5.0 min on 16 vCPUs (Intel Xeon).", "The learned potential PET-OMat, finite-difference Hessian to precondition DFT's relaxation, 3 runs (14 atoms): 11 to 13 s each on 4 vCPUs (AMD EPYC), summing to 36 s.", "VASP, BEEF-vdW relaxation, 3 runs (14 atoms, 3 steps): from 1.9 min (3×3×3 k-mesh) to 2.6 min (5×5×5 k-mesh) on 16 vCPUs (Intel Xeon), summing to 6.3 min.", "VASP, BEEF-vdW single point with band energies (14 atoms, 4×4×4 k-mesh, bands at 22 k-points): 98 s on 16 vCPUs (AMD EPYC).", "Together these used 3.5 vCPU-hours."]}}